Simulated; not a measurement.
{"formula": "BaAl2O4", "space_group": "P6_322", "property": "point defect", "of": {"defect": "O vacancy", "site": ["O", "2c", "1/3", "2/3", 0.25]}, "method": {"name": "DD-RSH-CAM supercell at one k-point, with the atoms held where r²SCAN left them after a search in PBEsol, and corrected for its size", "program": "VASP 6.6.1, with our DFT code for the band gap and the permittivities, and pydefect 0.10.1 for the correction", "known_error": "Seven anion vacancies' levels were 0.2 eV from measured ones on average."}, "notes": ["In our tests on nine oxides of Zn, Cd or main-group metals, DD-RSH-CAM's gap was always wider than the measured one, by 0.7 eV on average. So this gap may be too wide, and levels may lie nearer one edge or both than is given.", "The remaining notes are on the crystal's structure and ground state.", "The gap in r²SCAN is typically 20 to 30% too narrow, by our tests."], "caution": "Some of these results are doubtful; see the notes after them.", "values": {"host_band_gap_eV": 7.81, "stable_charges": [2, 1, 0], "further_charges_may_be_stable": true, "transition_levels": [{"charges": "+2/+1", "above_valence_band_eV": 4.34, "below_conduction_band_eV": 3.48}, {"charges": "+1/0", "above_valence_band_eV": 4.78, "below_conduction_band_eV": 3.04}]}, "structure": {"cell": {"a": 5.204, "c": 8.895}, "sites": [["Ba", "2b", 0, 0, 0.25], ["Al", "4f", "1/3", "2/3", 0.0541], ["O", "2c", "1/3", "2/3", 0.25], ["O", "6g", 0.6464, 0, 0]], "relaxed_in": "r²SCAN", "starting_structure": "a calculated one from the Materials Project"}, "ground_state": {"method": "r²SCAN", "program": "our DFT code", "energy_above_hull_meV_per_atom": 0, "magnetic_order": "none"}, "notes_on_the_results": {"notes": ["The perfect crystal gains by a distortion that a defect or a carrier set off in another calculation, so it is probably unstable at 0 K, and these numbers are for the undistorted form.", "Charges from +2 to 0 were calculated, in a supercell of 56 atoms whose images lie 10.3 Å apart. There, at one mean-value k-point, away from Γ, VASP relaxed nine defect structures with PBEsol, and then, with r²SCAN, the best at each charge that the defect held. A relaxation stops, often at its first step in the second functional, once it is predicted to gain under 4 meV more in the first or 8 meV in the second, and that gain is counted. One that runs out of steps may have up to 50 meV left. The size correction (after Kumagai and Oba) uses a static permittivity of 11.9 to 13.0 by axis. Of three sites it is on the one that is lowest at a charge of +2, by 0.10 and 0.18 eV in PBEsol. Its other charges were started only there, and on another site its levels may differ. Of the five sites that O has, only three were calculated.", "VASP then ran DD-RSH-CAM on three of the defect's structures and on the perfect cell, with the atoms held. Those are the states that were stable in r²SCAN or might become so, and the hybrid hasn't tested any other charge. The valence-band top is the perfect cell's highest level, moved by r²SCAN's step from its k-point to the true top, and the gap of 7.8 eV is DD-RSH-CAM's by our DFT code. DD-RSH-CAM's share of exact exchange falls from 100% at short range to 35% at long range, which is the inverse of the crystal's electronic permittivity, and is half way between at 0.4 Å.", "As the Fermi level rises through the gap, the defect's charge goes from +2 to +1, then 0. (+2/+1) lies 4.34 eV above the valence-band top and 3.48 eV below the conduction-band bottom. (+1/0) lies 4.78 eV above the valence-band top and 3.04 eV below the conduction-band bottom. No negative state was found to be stable in the gap.", "Counting from the valence-band top, the study from r²SCAN's energies, in HSE06's gap of 5.6 eV, has (+2/+1) at 2.72 eV; (+1/0) at 3.25 eV. That puts (+2/+1) 2.89 eV and (+1/0) 2.36 eV below HSE06's conduction-band bottom.", "At a charge of +2, its 2 nearest Al (at first 1.74 Å away) move about 0.25 Å outwards. At a charge of +1, with one unpaired electron and 90% of the atoms' spin on two Al and six O, its 2 nearest Al (at first 1.74 Å away) move about 0.1 Å inwards. At a charge of 0, its 2 nearest Al (at first 1.74 Å away) move about 0.3 Å inwards.", "No run was made at a negative charge, since the search stops where PBEsol shows no level of the defect's own for more electrons, so such a state isn't ruled out.", "Another form of this crystal is 4 meV per atom lower, so this one may be unstable to a distortion that this supercell can't hold.", "The remaining notes are on the crystal's structure and ground state.", "The crystal's relaxation began in space group C2 with 14 atoms in the primitive cell, and ended within 0.03 Å of the higher symmetry of space group P6_322."]}, "run_times": {"this_property": ["Our DFT code, r²SCAN DFPT permittivity and Born charges with their ground state (14 atoms, 50 k-points, further k-points of its own for the field's response): 9 s on 16 vCPUs (AMD EPYC).", "Our DFT code, RPA@r²SCAN dielectric matrix at one q-point with its ground state (14 atoms, 3 k-points, 870 empty bands, 150 eV screening cutoff): 16 s on 16 vCPUs (Intel Xeon).", "Our DFT code, DD-RSH-CAM single point (14 atoms, 24 k-points): 37 s on 16 vCPUs (AMD EPYC).", "Our DFT code, DD-RSH-CAM's screened stand-in single point with band energies (14 atoms, 24 k-points, bands at 4 k-points): 2.8 min on 16 vCPUs (Intel Xeon).", "Our DFT code, r²SCAN single point, 2 runs (14 atoms): 10 s (50 k-points) and 25 s (180 k-points) on 4 vCPUs (AMD EPYC).", "Our DFT code, HSE06 single point with band energies (14 atoms, 24 k-points, bands at 4 k-points): 44 s on 16 vCPUs (AMD EPYC).", "Our DFT code, r²SCAN single point with band energies (14 atoms, 108 k-points, bands at 4 k-points): 19 s on 4 vCPUs (AMD EPYC).", "Our DFT code, r²SCAN DFPT Γ-point phonons, permittivity and Born charges with their ground state (14 atoms, 50 k-points, further k-points of its own for the field's response): 41 s on 16 vCPUs (AMD EPYC).", "pydefect, finite-size charge corrections, 10 runs: 2 to 3 s each on 4 vCPUs, summing to 22 s.", "Its runs, timed or not, include those on the perfect crystal, and the semilocal search for the defect's structures."]}}